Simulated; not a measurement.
{"material": "amorphous Ga₉₄Hf₆ oxide", "nominal_atomic_percent": {"Ga": 37.15, "Hf": 2.37, "O": 60.47}, "how_its_cells_were_made": "The learned potential PET-MAD-S 1.6 cooled 6 melts of about 100 atoms (starting temperature 2900 to 3100 K) at 64 to 68 K/ps, with its pressure corrected to DFT's, to 45% of their starting temperature, and then to 300 K in a few ps. VASP, in r²SCAN+rVV10 without spin, then relaxed each glass's atoms and volume at 0 K. Springs kept the hot anions from pairing. So fast a quench leaves more disorder than a real glass has, and the composition may really crystallise or unmix.", "cell": "Number 5 of 6. One cell's values scatter about the glass's.", "atoms_in_the_cell": {"Ga": 36, "Hf": 3, "O": 60}, "structure": {"method": "A learned potential's quench, last relaxed in r²SCAN+rVV10 by our DFT code.", "cubic_cell_side_angstrom": 10.475, "positions_angstrom": {"Ga": [[1.0, 2.0, 7.0], [8.56, 3.04, 6.87], [5.61, 0.51, 5.9], [3.44, 10.04, 3.58], [5.25, 6.22, 4.23], [3.98, 3.33, 6.18], [6.4, 3.48, 4.45], [3.73, 8.46, 9.36], [6.32, 0.97, 2.56], [0.01, 1.23, 1.3], [8.66, 8.29, 9.76], [9.04, 9.42, 2.7], [8.41, 6.38, 3.97], [9.17, 1.53, 4.17], [9.3, 5.94, 0.95], [0.07, 3.42, 9.73], [1.61, 5.32, 7.86], [3.82, 1.52, 8.9], [1.44, 2.27, 4.1], [3.27, 4.26, 3.34], [7.61, 9.2, 4.96], [3.17, 1.34, 1.44], [2.36, 4.94, 0.62], [6.25, 7.33, 7.18], [5.3, 3.28, 1.0], [3.19, 7.2, 6.05], [2.95, 10.28, 6.86], [7.78, 1.85, 9.94], [9.21, 6.55, 6.87], [6.03, 9.84, 9.52], [4.46, 4.83, 8.79], [0.98, 8.56, 8.06], [6.2, 7.32, 0.97], [0.75, 9.36, 4.76], [8.72, 0.04, 7.66], [3.64, 7.13, 2.02]], "Hf": [[0.99, 6.3, 3.71], [1.12, 8.78, 1.16], [7.46, 5.05, 9.09]], "O": [[9.35, 4.79, 9.99], [7.46, 6.06, 0.56], [2.85, 8.77, 2.32], [9.86, 9.93, 1.12], [2.14, 1.01, 8.18], [5.73, 4.41, 10.1], [8.03, 2.73, 5.09], [0.23, 8.35, 3.07], [1.73, 0.23, 3.94], [2.79, 5.47, 9.36], [5.53, 2.35, 5.71], [6.31, 10.37, 4.24], [2.97, 8.38, 7.55], [5.52, 8.4, 8.45], [1.74, 7.72, 5.06], [8.17, 0.71, 2.66], [6.41, 1.69, 0.64], [5.01, 7.3, 5.7], [3.84, 2.38, 0.1], [1.51, 4.38, 3.95], [9.95, 7.54, 0.37], [5.44, 7.19, 2.63], [1.04, 9.82, 6.59], [7.32, 10.22, 6.53], [9.57, 2.0, 10.38], [9.38, 10.04, 4.61], [6.0, 2.86, 2.76], [3.97, 9.97, 5.33], [6.93, 5.33, 4.24], [3.3, 6.27, 3.69], [9.88, 6.36, 5.11], [2.92, 2.45, 2.93], [7.91, 8.11, 3.36], [1.67, 0.41, 1.0], [4.65, 0.5, 7.53], [9.64, 5.71, 2.69], [1.77, 6.49, 1.57], [8.08, 7.01, 8.49], [4.61, 4.39, 4.68], [5.84, 5.64, 7.86], [1.85, 8.53, 9.76], [7.72, 7.56, 6.0], [9.59, 1.64, 7.6], [4.53, 0.39, 2.32], [0.07, 2.13, 5.38], [0.78, 3.67, 8.02], [1.25, 3.55, 0.6], [9.69, 9.19, 8.48], [7.56, 0.25, 9.1], [4.28, 10.21, 9.95], [10.41, 2.09, 2.87], [0.44, 6.77, 7.72], [3.94, 4.66, 1.62], [2.5, 2.34, 5.79], [4.06, 3.23, 8.01], [4.43, 7.33, 0.26], [2.96, 5.44, 6.65], [7.11, 8.79, 0.28], [8.56, 4.85, 7.2], [7.54, 3.05, 8.56]]}}, "density": {"method": "The volume that VASP's r²SCAN+rVV10 gave after the learned potential's quench.", "known_error": "It was 4% from the measured density (root mean square) in 45 oxide glasses and dense films.", "g_per_cm3": 5.79}, "thermal_conductivity": {"method": "Calculated by the harmonic theory of Allen and Feldman, in r²SCAN+rVV10 without spin, by our plane-wave PAW DFT code. That relaxed the cell's atoms again at its volume, to 0.003 eV/Å, and found its force constants by perturbation theory, at 500 eV and Γ. They were interpolated to 4×4×4 wavevectors, with the long-ranged forces of the Born charges. A mode's diffusivity sums its couplings to the others by the heat flux, and we gave that sum's delta function a Gaussian's standard deviation of 1.1 meV, which is four spacings of the lower half of the modes. The modes have Bose–Einstein statistics, and the structure is frozen at every temperature. Anharmonicity, the long free paths of sound waves, any electrons' heat and a film's interfaces are left out.", "known_error": "It usually reads low, and it failed its check on films. For about 55 bulk oxide glasses at room temperature, it gave a median 0.8 of the measured value, and 0.65 to 1.1 for eight in ten. About a quarter of those were measured as diffusivities, which we multiplied by our own heat capacities. For 19 oxide and nitride films the median was 0.8 too, but that range was 0.5 to 1.6, and it predicted the changes between one laboratory's films no better than assuming none. In–Zn and In–Ga–Zn oxides read 0.45 to 0.75, and no oxide of Hf or Zr could be checked. Other temperatures are nearly unchecked, and the cold values can be much lower still, as Si₃N₄'s was at 100 K.", "at_300_k_w_per_m_k": 0.907, "along_x_y_and_z_at_300_k_w_per_m_k": [1.03, 0.806, 0.888], "by_temperature_w_per_m_k": {"100 K": 0.469, "150 K": 0.642, "200 K": 0.762, "250 K": 0.847, "300 K": 0.907, "400 K": 0.982, "500 K": 1.02, "600 K": 1.05}}, "dielectric_response": {"method": "Perturbation theory in r²SCAN+rVV10 by our DFT code, on a shifted 2×2×2 mesh, with the ions' part from the harmonic modes at Γ. One soft mode can dominate that part in a cell.", "known_error": "These weren't themselves checked against measurements. In 356 oxide cells both constants were a median 2% above those of a method in VASP, whose static constant erred by about 25% against measured oxides. That one was 1.6 to 1.8 times too high for five of nine films with much La or Zr, and only 0.4 to 0.6 of the four highest measured constants, those of Nb₂O₅, SrTa₂O₆, LaLuO₃ and a bismuth borate.", "electronic_dielectric_constant": 3.7, "static_dielectric_constant": 11.2, "mean_born_charges_e": {"Ga": 3.0, "Hf": 4.75, "O": -2.04}}, "run_times": ["r²SCAN+rVV10 relaxation, perturbation theory with a field and Allen–Feldman sums in our DFT code (99 atoms): 618 s on 16 vCPUs (AMD EPYC)."]}